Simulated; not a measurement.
{"molecule": "Cr(CO)4(NH3)", "what": "The cross section and rate for the ionisation of amminetetracarbonylchromium by electrons, with its polarisability, in the gas", "formula": "C4H3CrNO4", "ligands": {"CO": "carbonyl", "NH3": "ammine"}, "about": "Each species is calculated as one molecule in vacuum, in its lowest form found. Molecules are chosen to fill series, and some have never been made.", "series": ["The ions of M(CO)4(NH3), in the gas", "The ions of Cr(CO)4L (L neutral), in the gas"], "method": {"structure": "The lowest form found of the neutral, a singlet, from starts that the learned potential OrbMol-v2 proposed. It was relaxed in ωB97X-D3(BJ), in PySCF.", "cross_section": "The binary-encounter-Bethe (BEB) model of Kim and Rudd (Phys. Rev. A 50, 3954), a formula with no fitted constant, on the binding and kinetic energies of Hartree–Fock orbitals from PySCF 2.15.1. Those are in def2-TZVP. The level with the largest share (99%) of the orbital that ωB97X-D3(BJ)'s ion lacks is moved to ωB97M-V's vertical ionisation energy, as is any that lies above that, and the others keep Hartree–Fock's energies, which are often too deep. The rates depend strongly on those levels, so they're rougher than the peak. It's the total over all the ions that a collision gives, but leaves out excitation followed by autoionisation. Orbitals of like energies are listed together. Atoms beyond Ne have that basis uncontracted, and SBKJC core potentials, after Huo and Kim (Chem. Phys. Lett. 319, 576). Ionisation from those cores is left out.", "on_G₀W₀'s_levels": "The same sum, on ωB97X-D3(BJ)'s orbitals in that basis, with their binding energies from PySCF's G₀W₀ (density-fitted, by analytic continuation), and with no level moved. Each estimates a band of the photoelectron spectrum, without spin–orbit coupling, though beyond about 20 eV a real band often breaks up into satellites. Levels that DFT puts deeper than 40 eV only keep DFT's energies, and are marked so. A level's make-up is Löwdin's, in the free atoms' orbitals.", "dipole_and_polarisability": "ωB97M-V without its VV10 term, in PySCF, with all electrons in x2c-TZVPPall and diffuse functions. The polarisability is the electronic part alone, from the dipole in small static fields."}, "checks_against_measurements": ["On 1 measured peak cross section of a transition metal's compound, BEB on Hartree–Fock's levels is off by 0.30 Å² (2.0%), but that is too few to judge. BEB on G₀W₀'s levels is off by 9.7%.", "The rates, and the cross sections away from the peak, aren't checked.", "On 23 measured first photoelectron bands of transition metals' compounds (mostly closed shells), G₀W₀ is off by a mean of 0.25 eV (2.6%) and at most 0.7 eV, which passes the limit of 5% that was set beforehand. Their deeper levels aren't checked.", "On 16 measured polarisabilities (of hydrides, halides, three metallocenes and OsO4), ωB97M-V is off by a mean of 0.31 Å³ (3.6%), which passes the limit of 6% that was set beforehand, as do its trends. It had no case like this one, so this counts as unchecked."], "doubts": ["Some of these results are doubtful; see the notes after them."], "vertical_ionisation_energy_eV": {"ωB97M-V": 7.12, "PBE0-D3(BJ)": 7.36, "r²SCAN-D4": 7.59, "B2GP-PLYP-D3(BJ)": 8.3}, "Hartree–Fock_orbitals_[binding_eV,kinetic_eV,electrons]": [[8.3, 90.9, 2], [8.4, 95.6, 2, "moved to the ionisation energy"], [8.9, 99.0, 2], [14.8, 46.5, 2], [15.4, 55.3, 6], [16.1, 54.1, 4], [16.6, 51.6, 4], [17.1, 50.9, 8], [18.4, 52.4, 2], [19.5, 36.5, 4], [20.8, 69.4, 4], [21.4, 69.2, 2], [22.1, 58.5, 2], [33.4, 49.3, 2], [39.7, 76.8, 4], [40.5, 77.2, 4], [60.3, 83.1, 6], [95.3, 45.8, 2], [308.7, 436.2, 8], [425.2, 601.9, 2], [561.1, 794.4, 8]], "BEB_cross_section_Å²": {"8 eV": 0.11, "10 eV": 0.627, "12 eV": 1.21, "15 eV": 1.97, "20 eV": 4.39, "30 eV": 9.67, "50 eV": 14.9, "70 eV": 16.7, "100 eV": 17.3, "200 eV": 15.0, "500 eV": 9.45, "1000 eV": 5.9}, "its_peak": {"eV": 95, "Å²": 17.3}, "BEB_rate_coefficient_for_Maxwellian_electrons_m³_per_s": {"kT = 2 eV": {"value": 6.7e-16, "with_the_methods'_highest_and_lowest_ionisation_energies": [4.7e-16, 6.7e-16]}, "kT = 3 eV": {"value": 3.7e-15, "with_the_methods'_highest_and_lowest_ionisation_energies": [2.9e-15, 3.7e-15]}, "kT = 5 eV": {"value": 1.9e-14, "with_the_methods'_highest_and_lowest_ionisation_energies": [1.7e-14, 1.9e-14]}, "kT = 10 eV": {"value": 1e-13, "with_the_methods'_highest_and_lowest_ionisation_energies": [9.4e-14, 1e-13]}}, "on_G₀W₀'s_levels": {"G₀W₀_levels_[binding_eV,kinetic_eV,electrons,make-up]": [[7.2, 96.4, 4, "66% Cr 3d, 20% O 2p"], [7.4, 97.8, 2, "69% Cr 3d, 20% O 2p"], [13.3, 51.4, 2, "51% N 2p"], [13.4, 57.0, 4, "32% O 2p, 26% C 2s"], [13.6, 60.4, 2, "26% Cr 3d, 22% C 2s"], [14.4, 55.4, 4, "70% O 2p, 27% C 2p"], [14.8, 52.7, 4, "60% O 2p, 32% C 2p"], [15.3, 51.8, 8, "60% O 2p, 32% C 2p"], [15.7, 56.5, 2, "47% O 2p, 21% C 2p"], [17.7, 67.9, 2, "49% O 2p"], [18.1, 58.4, 2, "35% O 2p, 23% N 2p"], [18.2, 50.8, 2, "38% N 2p, 23% O 2p"], [18.4, 41.6, 2, "57% N 2p, 27% H 1s"], [18.4, 65.0, 2, "47% O 2p"], [18.7, 55.9, 2, "31% C 2s, 28% O 2p"], [29.6, 50.2, 2, "60% N 2s, 35% H 1s"], [33.3, 77.9, 4, "58% O 2s"], [34.0, 78.4, 4, "58% O 2s"], [52.3, 82.8, 6, "98% Cr 3p", "DFT's"], [82.2, 45.5, 2, "95% Cr 3s", "DFT's"], [282.2, 435.4, 8, "99% C 1s", "DFT's"], [394.1, 601.4, 2, "100% N 1s", "DFT's"], [524.4, 793.7, 8, "100% O 1s", "DFT's"]], "BEB_cross_section_Å²": {"8 eV": 0.264, "10 eV": 1.01, "12 eV": 1.69, "15 eV": 2.87, "20 eV": 6.6, "30 eV": 12.7, "50 eV": 18.4, "70 eV": 20.3, "100 eV": 20.6, "200 eV": 17.6, "500 eV": 10.9, "1000 eV": 6.81}, "its_peak": {"eV": 90, "Å²": 20.7}, "BEB_rate_coefficient_for_Maxwellian_electrons_m³_per_s": {"kT = 2 eV": 1.1e-15, "kT = 3 eV": 5.5e-15, "kT = 5 eV": 2.8e-14, "kT = 10 eV": 1.3e-13}, "agreement": "Its first level, at 7.15 eV, is within 1% of ωB97M-V's vertical ionisation energy. Its peak is 20% above that on Hartree–Fock's levels, and its rate at kT = 3 eV is 51% above theirs."}, "in_ωB97M-V": {"dipole_moment_D": 7.22, "mean_polarisability_Å³": 16.1}, "atoms_in_ωB97X-D3(BJ)_Å": "Cr 0.000 0.000 0.000; C -0.726 1.720 -0.358; O -1.265 2.702 -0.605; C 0.541 -1.802 0.270; O 0.758 -2.922 0.397; C -1.619 -0.453 0.721; O -2.635 -0.734 1.192; C -0.562 -0.504 -1.685; O -0.910 -0.818 -2.738; N 1.275 0.744 1.599; H 1.563 1.714 1.515; H 0.673 0.683 2.415; H 2.101 0.188 1.797", "notes_on_the_results": {"doubts": ["The double hybrid lies 0.72 eV outside the other functionals' range for the vertical ionisation energy. Either side may be wrong, as where one determinant describes a species badly."]}, "run_times": ["ωB97X-D3(BJ) relaxations of a neutral species, with its vibrations, and its single points in four functionals and with spin–orbit coupling, and its ions at that structure, its Hartree–Fock orbitals and its dipole in small fields, in PySCF (13 atoms): 1,516 s on 8 vCPUs (AMD EPYC).", "ωB97X-D3(BJ) single points of a neutral and its cation, with the neutral's Hartree–Fock orbitals and G0W0 levels, in PySCF (13 atoms): 206 s on 8 vCPUs (Intel Xeon)."]}